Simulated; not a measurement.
{"formula": "Sr3Mn2AlO9", "space_group": "P-3m1", "property": "altermagnetism and spin splitting", "method": {"name": "r²SCAN+U (U = 1.7 eV on Mn)", "program": "dft", "known_error": "Its classing of a given order agreed with a second analysis for all 137 antiferromagnets in our tests, so it is as sure as the calculated order and structure."}, "notes": ["These values belong to the calculated collinear order, which may well not be the real one, and another order would have others.", "In the calculated order, spins are opposed in all of the Mn–Mn pairs at 3.83 Å and in none at 5.34 Å. The real crystal's pattern can be another.", "The remaining notes are on the crystal's structure and ground state.", "r²SCAN+U can choose the wrong magnetic order, or give one to a crystal that really has none."], "caution": "The crystal's structure or ground state is in some doubt; see the notes after the results.", "values": {"is_altermagnet": false, "largest_spin_moment_within_a_sphere_μB": 2.5}, "structure": {"cell": {"a": 5.372, "c": 6.589}, "sites": [["Sr", "1a", 0, 0, 0], ["Sr", "2d", "1/3", "2/3", 0.3316], ["Mn", "2d", "1/3", "2/3", 0.8295], ["Al", "1b", 0, 0, 0.5], ["O", "3e", 0.5, 0, 0], ["O", "6i", 0.1673, 0.8327, 0.6669]], "relaxed_in": "r²SCAN+U (U = 1.7 eV on Mn)", "starting_structure": "a calculated one from the Alexandria database"}, "ground_state": {"method": "r²SCAN+U", "program": "dft", "energy_above_hull_meV_per_atom": 38, "magnetic_order": "antiferromagnetic", "kind_of_order_is_decided_in_this_method": false}, "notes_on_the_results": {"notes": ["It isn't an altermagnet, since a translation takes one spin's atoms to the other's, which makes the two spins' bands the same at every k-point. None of the orders that were searched is one.", "The remaining notes are on the crystal's structure and ground state.", "The magnetic order is undecided, since the lowest states are too close to rank with confidence.", "The ground state's Fermi level lies about 0.2 eV below a gap of about 1.5 eV, with 2 holes between them for every 30 atoms.", "The crystal comes out as a metal with its U, which suits insulators: a U favours moments, and an order of charges or orbitals that would open a gap can be missed."]}}